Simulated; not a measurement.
{"step": "CH3CHCH3* → CH3CCH3* + H*", "face": "NiSi(111)", "about": "Part of a network of reactions for the thermal atomic layer deposition of NiSi on itself. The slab was cut from the crystal at rev-vdW-DF2's lattice (a = 5.156, b = 3.364, c = 5.600 Å), and is 8.2 Å thick, with its lowest 57% of atoms held and Ni and Si outermost. In rev-vdW-DF2 it had the lowest surface energy, by only 1 to 3%, of 39 endings of 9 low-index faces that aren't polar, each in its smallest cell, at chemical potentials midway between those of the film's equilibria with its two neighbouring solids. In rev-vdW-DF2's tests of this slab with Cl, CO and an adatom, a finer k-mesh than the energies' moved an energy of adsorption by up to 0.01 eV (0.8%), a wider cell (where the site was the same) by 0.009 eV (0.7%), and more held layers by 0.03 eV (2.3%), where the percentages are of those energies' mean size.", "method": "Plane-wave PAW DFT in our DFT code. rev-vdW-DF2 made the structures and vibrations, from starts that learned potentials proposed, and r²SCAN+rVV10, optB88-vdW and RPBE are single points on those structures. optB88-vdW is close kin to rev-vdW-DF2, so their agreement shows little, and RPBE has no dispersion, so it binds large fragments too weakly. A star marks what is adsorbed. Each fragment is alone in its cell on a clean face, where a film that grows is crowded and rough. Energies are electronic, with no zero-point energy unless they say so. The slab is Ni42Si48, with its lowest 51 atoms held, in a cell of 1.16 nm² by 25 Å, with a dipole correction. Its k-mesh is 2×2 shifted for structures and 3×3 shifted for energies, which are extrapolated from a Gaussian smearing of 0.2 eV. Each energy had a search for lower electronic states. rev-vdW-DF2's also tested for a magnet, and the other methods have spin only where it found one. Wavenumbers are with the slab held still, so by the reduced mass the stretch of a bond to one of its atoms is too low, by up to about half where that atom is much the lighter. Reactants and products are each at their lowest found, and apart, from runs that aren't among those timed here. Atoms count as bonded within 1.22 times the sum of their covalent radii plus 0.1 Å, and hollows of different stacking aren't told apart.", "search": "The learned potential PET-MAD began 18 scans and 40 guesses with the bonds half made, and refined the lowest, which it also tried at 24 other places. Another learned potential climbed from 32 copies of the lowest tops. DFT tried 3 of the lowest paths, and a lower one may exist. Moves between sites and conformers are taken to be faster than the step. One calculator jumped between all these structures, which is the likely cause of any warning on its trajectory's energy.", "known_errors": ["Against 15 barriers of small molecules on Ru, Rh, Ir and NiAl, derived from measurements (three are those of functionals that match molecular beams, one of them RPBE), the mean absolute error was 0.41 eV (46% of the mean size) in rev-vdW-DF2, 0.50 (55%) in r²SCAN+rVV10, 0.35 (39%) in optB88-vdW and 0.16 (18%) in RPBE. On average rev-vdW-DF2 put the 7 from the gas 0.56 eV (77%) too low, the 5 splittings on the surface 0.29 eV (31%) too low and the 3 recombinations 0.28 eV (22%) too high. In rev-vdW-DF2, 29 differences between them of over 0.2 eV (0.87 on average) were 58% off, and 86% had the right sign. So rev-vdW-DF2 missed our pass mark (0.2 eV and 25%, with differences under 50% off and 85% right in sign). RPBE met it. Trends between faces are barely tested. No measured case had a halogen, a precursor or a large ligand, or was on Mo or a silicide.", "A random 162 steps were searched again on PET-MAD alone, about three times as hard and from another seed. In rev-vdW-DF2 its top was over 0.1 eV lower (about 14% of a typical barrier) in 24, and that much higher in 11. Only 10 of the lower ones were converged saddles that lead to the products, and those were at most 0.5 eV lower.", "As a test of the program alone, VASP made r²SCAN+rVV10 single points on the same structures for 1099 steps of smaller fragments without spin. Its barriers differed from our DFT code's by a mean 0.004 eV (0.6% of their mean size), and by at most 0.03."], "outcome": "The top is a saddle that was converged on DFT's forces, with a negative curvature along its mode. DFT relaxations from its two sides gave the structures before and after it. Those could stop at 0.05 eV/Å, so either may be a shelf and no true minimum.", "top_above_the_reactants_eV": {"rev-vdW-DF2": 1.45, "r²SCAN+rVV10": 1.48, "optB88-vdW": 1.53, "RPBE": 1.53, "range": "0.08 eV, 5% of their mean size (0.08 eV without RPBE)"}, "reaction_energy_eV": {"rev-vdW-DF2": 0.39, "r²SCAN+rVV10": 0.29, "optB88-vdW": 0.42, "RPBE": 0.58, "range": "0.29 eV, 69% of their mean size (0.13 eV without RPBE)", "signs": "agree"}, "rates": {"about": "By transition-state theory, at kT/h over the highest in free energy of the top and the two sides, with no tunnelling, diffusion or count of equivalent paths. Where two fragments meet, a constant is per site, and is to be multiplied by both coverages. The adsorbate's atoms vibrate harmonically on a rigid slab, with imaginary modes and those under 50 cm⁻¹ raised to that, which understates the entropy of what is loosely bound.", "°C": [200, 300, 400], "forward": {"rev-vdW-DF2_zero_point_change_to_the_top_eV": -0.18, "rev-vdW-DF2_prefactor_over_the_top_at_300_°C_per_s": "3.8e+12", "log10_rate_constant_per_s": {"rev-vdW-DF2": [-1.0, 1.4, 3.2], "r²SCAN+rVV10": [-1.4, 1.1, 2.9], "optB88-vdW": [-1.9, 0.7, 2.5], "RPBE": [-1.9, 0.7, 2.5], "range": [0.9, 0.7, 0.7], "range_without_RPBE": [0.9, 0.7, 0.7]}}, "backward": {"rev-vdW-DF2_zero_point_change_to_the_top_eV": -0.05, "rev-vdW-DF2_prefactor_over_the_top_at_300_°C_per_s": "2.0e+13", "log10_rate_constant_per_s": {"rev-vdW-DF2": [2.5, 4.5, 5.8], "r²SCAN+rVV10": [1.1, 3.3, 4.8], "optB88-vdW": [2.0, 4.0, 5.4], "RPBE": [3.7, 5.4, 6.7], "range": [2.6, 2.1, 1.9], "range_without_RPBE": [1.4, 1.2, 1.0]}}}, "in_rev-vdW-DF2": {"apart": {"CH3CHCH3*": "C to 1 Si", "CH3CCH3*": "C to 2 Si", "H*": "H to 1 Si"}, "along_the_path": {"before": {"eV_against_the_top_on_the_structures_mesh": -1.43, "parting_C5–H6_Å": 1.11, "bonded": "C to 1 Si"}, "top": {"eV_against_the_top_on_the_structures_mesh": 0.0, "parting_C5–H6_Å": 1.93, "bonded": "C to 1 Si; H to 1 Ni and 1 Si"}, "after": {"eV_against_the_top_on_the_structures_mesh": -0.09, "parting_C5–H6_Å": 2.77, "bonded": "C to 1 Ni and 1 Si; H to 2 Ni and 1 Si"}}, "at_the_top": {"bonds_to_the_slab_Å": {"C5–Si(s)": [1.85], "H6–Ni(s)": [1.58], "H6–Si(s)": [1.85]}, "own_bonds_Å": {"C1–C5": 1.51, "C5–C7": 1.51}, "bader_charge_e": -0.89, "bader_charges_e": {"C1": 0.03, "C5": -0.77, "C7": 0.02}, "work_function_eV": {"clean": 4.92, "with_it": 4.39}, "d_band_centre_of_the_bonded_atoms_when_clean_eV": -2.02, "largest_move_of_a_slab_atom_Å": 0.17, "wavenumbers_cm-1": "573i 78 113 133 220 230 268 299 395 521 607 896 920 959 1010 1123 1156 1340 1356 1397 1412 1418 1434 1569 2893 2898 2950 2954 2976 2990", "structure_Å": "C1 0.00 0.00 2.57; H2 0.93 0.17 2.01; H3 -0.08 0.80 3.33; H4 0.10 -0.95 3.12; C5 -1.25 0.00 1.72; H6 -1.73 -1.77 1.09; C7 -2.50 -0.08 2.57; H8 -2.41 -0.87 3.34; H9 -2.62 0.88 3.09; H10 -3.42 -0.26 2.00; Si(s) -1.26 0.78 0.04; Si(s) -2.92 -2.18 -0.26; Ni(s) -0.72 -1.52 -0.09"}}, "run_times": ["a search for a fragment's poses with the learned potential PET-MAD (100 atoms): 408 s on 16 vCPUs (Intel Xeon).", "a search for a step's saddles with the learned potential PET-MAD (100 atoms): 849 s on 16 vCPUs (Intel Xeon).", "rev-vdW-DF2 search for a saddle and its ends in our DFT code, with the learned potential PET-MAD choosing the steps (100 atoms): 722 s on 16 vCPUs (AMD EPYC).", "rev-vdW-DF2 relaxation of a slab in our DFT code (90 atoms): 40 s on 16 vCPUs (AMD EPYC).", "rev-vdW-DF2 single point on a slab in our DFT code, with a search for lower electronic states, 3 runs (90 to 100 atoms): 27 to 1,055 s each on 16 vCPUs (AMD EPYC, Intel Xeon).", "r²SCAN+rVV10 single point on a slab in our DFT code, with a search for lower electronic states, 2 runs (90 to 100 atoms): 126 to 134 s each on 16 vCPUs (AMD EPYC).", "optB88-vdW single point on a slab in our DFT code, with a search for lower electronic states, 2 runs (90 to 100 atoms): 44 to 75 s each on 16 vCPUs (AMD EPYC, Intel Xeon).", "RPBE single point on a slab in our DFT code, with a search for lower electronic states, 2 runs (90 to 100 atoms): 29 to 163 s each on 16 vCPUs (AMD EPYC, Intel Xeon).", "searches for saddles and their ends with a learned potential, and not DFT (100 atoms): 21 s on one shared H100.", "rev-vdW-DF2 force constants of an adsorbate by finite differences in our DFT code, 2 runs (100 atoms): 399 to 701 s each on 16 vCPUs (AMD EPYC, Intel Xeon)."]}